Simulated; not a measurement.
{"title": "Br₂ breaking its Br–Br bond, on bare Si₀.₅Ge₀.₅(100), with buckled dimers (p(2×2))", "sort": "an etchant's dissociation", "process": "chemical etching, by neutral molecules or atoms in a vacuum, with no ions, light or solvent", "equation": "the surface + Br₂(g) → Br (on 1 Ge) + Br (on 1 Si)", "notation": "A star marks an atom that is bound to the rest of the solid, a dot a dangling bond, and (g) one molecule or atom in the gas.", "surface": "bare Si₀.₅Ge₀.₅(100), with buckled dimers (p(2×2)).", "molecules": ["Br₂, bromine"], "series": [{"series": "A molecule breaks one of its bonds on a bare surface (the surface: bare Si₀.₅Ge₀.₅(100), with buckled dimers (p(2×2)))", "what_changes": "the etchant", "here": "Br₂"}, {"series": "A molecule breaks one of its bonds on a bare surface (the etchant: Br₂)", "what_changes": "the surface and its site", "here": "bare Si₀.₅Ge₀.₅(100), with buckled dimers (p(2×2))"}], "method": {"slab": "The slab was cut from the bulk crystal, with 7 atomic layers and an H-capped back. The lowest 2 layers and their H are held. For this record DFT relaxed all but the 32 held atoms of the slab's 72 (Ge₂₈Si₂₈H₁₆), in a periodic cell of 11.07 by 11.07 Å at 90° (1.22 nm²) that is 27.5 Å high. The cell's sides and the held atoms' places were set beforehand, with our DFT code, another plane-wave PAW code.", "dft": "Plane-wave PAW DFT in VASP 6.6.1, with a cutoff of 500 eV, a 2×2 mesh of k-points shifted from Γ by 0.5 and 0.5 of a step, Gaussian smearing of 0.01 eV and a dipole correction. Each gas is one molecule in a box, at the same cutoff. The PAW datasets are VASP's Br_GW, Ge_GW, Ge_d, H_GW and Si, whose projectors are applied in real space on slabs. Of an element's two, the one with the d shell as valence is for its atoms in the bonds that the search named, those that leave, those bound to N, O or F before the step, and a gas's. Structures were converged on r²SCAN+rVV10's own forces, to 0.03 eV/Å unless a doubt says otherwise, by our optimiser, in which a learned potential only chooses the next point. Each energy is then a single point from a fresh start, with its total moment held at a whole number. Where a closed shell on a slab had orbitals that polarise easily, or a narrow gap, a start with opposed moments was tried too, and a triplet if that won, if the gap was narrow or, in r²SCAN+rVV10, if one atom had filled and empty levels close together. A molecule with a small gap was tried at other total moments. Other methods began from r²SCAN+rVV10's moments, and on a slab kept an open shell's total. The lowest state is given, and that search can miss a lower one. The values in HSE06-D3(BJ), rev-vdW-DF2 and RPBE are such single points on r²SCAN+rVV10's structures, and not those methods' own minima or saddles. RPBE has no dispersion term, so can put a state that dispersion binds, as it does a large adsorbed molecule, far too high. Short launches in RPBE start each run, seed its spins, and print the charges of r²SCAN+rVV10's orbitals, which they then hold still. Their energies and forces, of which VASP can warn, aren't used. HSE06's exact exchange is on VASP's coarser grid (PRECFOCK = Fast), which by an estimate puts about 1% of such cases off by 0.02 to 0.05 eV, or over 10% of a small value.", "search": "Paths were searched with the potential PET-MAD (PET-MAD-S 1.6, learned from r²SCAN without spin), with D3(BJ) added. From 16 choices of reacting atoms it relaxed 80 poses with the bonds half made, tried to climb from 16 of them to saddles, and drove the bonds from 10 other starts, and found 10 paths, repeats included. The choices were of these sorts: with only Br drawn to Ge; with only Br drawn to Si; with Br drawn to Si and Br to Ge; with Br drawn to Ge and Br to Si; with Br drawn to Ge and Br to Ge. One of the lowest paths was then tried in DFT. A lower path, or another reaction altogether, may exist. Any barrier between the gas and the path's start wasn't searched for in DFT. Beside those counts, a second search from 40 new starts, with another learned potential, offered DFT no further path. The lowest product was sought from poses of the whole gas, and then by 213 relaxations in another learned potential, with the fragments set down at random sites or as in like cases' products. DFT relaxed 4 of the forms that those searches gave. The times that are listed leave out those searches' runs on the potentials.", "zero_point_terms": "They are harmonic, from the vibrations of 6 atoms at and around the reacting bonds, with all the others held. DFT's are from central differences of 0.03 Å, which soften the turning of an X–H, so that a free H₂'s or HF's reads up to about 200i cm⁻¹. "}, "known_errors": ["This sort of step hasn't been checked against measurements. Where 17 saddles from the same search were set against experiments, mostly for small molecules on silicon and metals, r²SCAN+rVV10's energy from the gas was off by 0.38 eV on average (70% of their mean size), and too low in 16. These checks, and any counts of repeated searches, are from calculations in our DFT code, another code. The quickest 26 of 28 steps that were searched afresh in both codes had the same sort of outcome, though in one a search found only a part of the path. Their r²SCAN+rVV10 barriers and other energies differed by a mean 0.018 eV (under 2%), and by at most 0.05 eV but for two reaction energies (0.13 and 0.28 eV), whose searches probably found different products. The other 2 weren't compared.", "In a random 44 steps with a whole barrier, a harder search from another seed moved that by a mean 0.04 eV (3%), and lowered no highest saddle by over 0.05 eV, but in two it found only a barrier 0.3 or 0.5 eV (5 or 48%) higher. Of eight with a partial or stray path, it lowered one by 1.05 eV (75% of those barriers' mean). Of 11 with no barrier, it gave a saddle in one. ", "Energies are electronic ones, extrapolated to no smearing, with no zero-point, thermal or entropy terms and no spin–orbit coupling. They hold for this slab and coverage, and the slab's size wasn't varied for this case."], "doubts": ["The alloy is one random arrangement, with each layer half Ge and every dimer Si–Ge, whereas Ge gathers at a real face."], "reacting_bonds": {"mechanism_searched": "One Br–Br bond parts. The halves were drawn towards open atoms of the surface, but are free to end anywhere, or to part further.", "site_and_mechanism": "with only Br drawn to Si", "bonds_to_break": ["Br73–Br74"], "pairs_that_the_search_drew_together": ["Si55–Br73"]}, "outcome": "No barrier was found along this path. DFT followed it downhill to the reacted state. It starts 0.23 eV below the reactants apart, with the gas's nearest atom 4.1 Å from one of the surface's. The lowest product found is 2 Br (each on 1 Si).", "values": [{"quantity": "barrier from the path's start to its end", "definition": "No saddle was found, in r²SCAN+rVV10. The other methods didn't test that.", "eV": {"r²SCAN+rVV10": 0.0}}, {"quantity": "reaction energy", "definition": "The energy of the path's end less that of the reactants apart. It's negative where the step releases energy. The product is the minimum in which this path ends, and may not be the lowest.", "eV": {"r²SCAN+rVV10": -4.42, "HSE06-D3(BJ)": -4.48, "rev-vdW-DF2": -3.95, "RPBE": -3.41}, "agreement": "The slab's 3 methods with dispersion agree on the sign, and span 0.53 eV, or 12% of r²SCAN+rVV10's value. RPBE, without dispersion, has the same sign as r²SCAN+rVV10.", "zero_point_term_to_add_eV": {"r²SCAN+rVV10": 0.04}}, {"quantity": "reaction energy to the lowest product found", "definition": "The energy of the same bond's splitting, to the lowest product of a separate search over sites and conformers, which a learned potential proposed and DFT relaxed. No path to that product was calculated. This case's series take this value. In it Br73 is bonded to Si49; Br74 is bonded to Si51.", "eV": {"r²SCAN+rVV10": -4.48, "HSE06-D3(BJ)": -4.49, "rev-vdW-DF2": -4.04, "RPBE": -3.5}, "agreement": "The slab's 3 methods with dispersion agree on the sign, and span 0.45 eV, or 10% of r²SCAN+rVV10's value. RPBE, without dispersion, has the same sign as r²SCAN+rVV10."}], "states": {"about": "All of these are r²SCAN+rVV10's, unless a key names another method. An atom's number is its place in the cell, and a bonded neighbour is any atom within about 1.3 times the sum of the covalent radii, which at a saddle can be a mere contact. Energies count from the surface before the step, with any arriving gas far away. A slab's gap and edges are those of the whole thin slab at its k-points, surface states and underside included, so they aren't the material's own. Those points omit Γ, so they can overstate even the slab's gap, and serve only to compare states. Where a molecule has no bound empty level, its LUMO is a state of its box. The dipole is the whole cell's, and is positive where its positive end is on top. Bader's charges are left out where their basins were doubtful, and on a slab with covalent bonds between like atoms, where their signs can mislead. Hirshfeld's are on another scale, and are usually several times smaller. ", "in_order": [{"state": "the surface before the step", "is": "a minimum", "bonded_neighbours_Å": {"Si55": "Si47 2.32, Si48 2.33, Ge54 2.46"}, "hirshfeld_charges_e": {"Si55": 0.09}, "gap_eV": {"r²SCAN+rVV10": 0.57, "HSE06-D3(BJ)": 0.92}, "band_edges_from_the_vacuum_eV": {"r²SCAN+rVV10": {"highest_filled": -5.29, "lowest_empty": -4.72}, "HSE06-D3(BJ)": {"highest_filled": -5.43, "lowest_empty": -4.51}}, "dipole_e_Å": -0.2}, {"state": "the arriving gas", "is": "a molecule of Br₂", "lengths_Å": {"Br73–Br74": 2.29}, "bonded_neighbours_Å": {"Br73": "Br74 2.29", "Br74": "Br73 2.29"}, "hirshfeld_charges_e": {"Br73": 0.0, "Br74": 0.0}, "homo_lumo_gap_eV": {"r²SCAN+rVV10": 2.64, "HSE06-D3(BJ)": 3.7}}, {"state": "the path's start", "is": "no minimum, but the point from which DFT's free relaxation began, as the potential's search placed it", "energy_eV": -0.23, "lengths_Å": {"Br73–Br74": 2.32, "Si55–Br73": 4.12}}, {"state": "the path's end", "is": "a minimum", "energy_eV": -4.42, "lengths_Å": {"Br73–Br74": 4.08, "Si55–Br73": 3.99}, "bonded_neighbours_Å": {"Si55": "Br74 2.24, Si47 2.36, Si48 2.36, Ge54 2.47", "Br73": "Ge54 2.34", "Br74": "Si55 2.24"}, "hirshfeld_charges_e": {"Si55": 0.07, "Br73": -0.14, "Br74": -0.07}, "gap_eV": {"r²SCAN+rVV10": 0.68, "HSE06-D3(BJ)": 1.06}, "dipole_e_Å": -0.43, "other_bonds_since_the_reactants": "Ge54–Br73 and Si55–Br74 formed"}]}, "structures": {"about": "Positions in Å of the reacting groups and the atoms that hold them, with the vacuum along +z. The minima and saddles are r²SCAN+rVV10's. The slab is periodic in its plane, so two bonded atoms may be printed a cell apart.", "the path's start": "Si47 -1.43 9.52 14.01; Si48 1.48 12.41 13.85; Ge54 2.37 8.92 15.52; Si55 0.62 10.40 14.64; Br73 1.07 11.19 18.66; Br74 0.30 12.52 20.39", "the path's end": "Si47 -1.37 9.52 13.96; Si48 1.50 12.41 13.86; Ge54 2.24 8.98 15.06; Si55 0.42 10.65 15.01; Br73 2.88 8.45 17.24; Br74 -0.08 11.24 17.11"}, "run_times": ["search for the step's paths with the learned potential PET-MAD and D3(BJ) (74 atoms): 571 s on 16 vCPUs (AMD EPYC).", "starts for a second search with the learned potential PET-MAD and D3(BJ) (74 atoms): 121 s on 8 vCPUs (Intel Xeon).", "searches for saddles and their ends with a learned potential, and not DFT (74 atoms): 36 s on one shared H100.", "r²SCAN+rVV10 relaxation in VASP, with the learned potential PET-MAD choosing the steps, 10 runs (72 to 76 atoms): 294 to 3,298 s each on 32 vCPUs (AMD EPYC, Intel Xeon).", "r²SCAN+rVV10 single point in VASP, after a rough start in RPBE, 11 runs (72 to 74 atoms): 929 to 5,040 s each on 32 vCPUs (AMD EPYC, Intel Xeon).", "r²SCAN+rVV10 relaxation of a molecule in VASP, with the learned potential PET-MAD choosing the steps (2 atoms): 223 s on 8 vCPUs (AMD EPYC).", "r²SCAN+rVV10 single point of a molecule in VASP, after a rough start in RPBE (2 atoms): 199 s on 8 vCPUs (AMD EPYC).", "r²SCAN+rVV10 search for saddles and their ends in VASP, with the learned potential PET-MAD choosing the steps (74 atoms): 2,374 s on 32 vCPUs (AMD EPYC).", "rev-vdW-DF2 single point in VASP, after a rough start in RPBE, 3 runs (72 to 74 atoms): 426 to 1,426 s each on 16 vCPUs (AMD EPYC).", "RPBE single point in VASP, after a rough start in RPBE, 3 runs (72 to 74 atoms): 255 to 607 s each on 16 vCPUs (AMD EPYC).", "HSE06-D3(BJ) single point in VASP, after a rough start in RPBE, 3 runs (72 to 74 atoms): 1,627 to 7,770 s each on 32 vCPUs (AMD EPYC, Intel Xeon).", "rev-vdW-DF2 single point of a molecule in VASP, after a rough start in RPBE (2 atoms): 129 s on 8 vCPUs (Intel Xeon).", "RPBE single point of a molecule in VASP, after a rough start in RPBE (2 atoms): 41 s on 8 vCPUs (AMD EPYC).", "HSE06-D3(BJ) single point of a molecule in VASP, after a rough start in RPBE (2 atoms): 54 s on 8 vCPUs (Intel Xeon).", "r²SCAN+rVV10 force constants by finite differences in VASP, 2 runs (72 to 74 atoms): 2,568 to 4,485 s each on 32 vCPUs (AMD EPYC, Intel Xeon).", "r²SCAN+rVV10 force constants by finite differences in VASP (2 atoms): 281 s on 8 vCPUs (AMD EPYC)."]}